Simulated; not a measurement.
{"formula": "ScZr2NiIr2Al3", "space_group": "Amm2", "property": "Mössbauer parameters", "of": {"nucleus": "193Ir"}, "method": {"name": "r²SCAN", "program": "dft", "known_error": "These runs use's own PAW data, which differ from the ground state's."}, "notes": ["Spin–orbit coupling is left out, which can move the gradients at and beside Ir. In our tests it moved some heavy elements' by next to nothing, and Bi's in Bi₂Se₃ by over half."], "values": {"sites": {"Ir": {"isomer_shift_mm_per_s": 1.99, "quadrupole_splitting_mm_per_s": 6.14, "Vzz_1e21_V_per_m2": 39.8, "asymmetry": 0.05, "Vzz_axis": "along a"}}}, "structure": {"cell": {"a": 3.495, "b": 12.204, "c": 7.058}, "sites": [["Sc", "2a", 0, 0, 0], ["Zr", "4d", 0, 0.2038, 0.3898], ["Ni", "2a", 0, 0, 0.5876], ["Ir", "4e", 0.5, 0.1686, 0.0945], ["Al", "2b", 0.5, 0, 0.3436], ["Al", "4e", 0.5, 0.1208, 0.7174]], "relaxed_in": "r²SCAN", "starting_structure": "a calculated one from the Open Quantum Materials Database"}, "ground_state": {"method": "r²SCAN", "program": "dft", "energy_above_hull_meV_per_atom": 39, "magnetic_order": "none"}, "notes_on_the_results": {"notes": ["The parameters are for atoms at rest. Velocities are for the γ ray of 73 keV. The splitting has the sign of eQVzz, for the ground level's tabulated quadrupole moment Q of +751 mb (Stone, IAEA, INDC(NDS)-0833, 2021).", "By Löwdin's projections in the DFT code, Ir's d orbitals hold 8.08 electrons, and dxy + dx²−y² − (dxz + dyz)/2 − dz² is 0.00, with z along the axis of Vzz. These counts move charge from anions to cations, so they compare only between sites with like neighbours, and to about 0.03 electron. A positive imbalance makes Vzz more positive, but uneven p orbitals, which aren't counted, often outweigh it.", "The isomer shift is against Ir metal, from the density at the nucleus by a straight line that is fitted to the measured shifts of 7 sites. So few sites make the known error itself unsure, and five of them are complex ions, which we calculated in salts of our own choice."]}, "run_times": {"this_property": ["r²SCAN single point with electric field gradients (9 atoms, 2,688 k-points): 2.6 min on 4 vCPUs (Intel Xeon).", "r²SCAN single point with electric field gradients on a coarser k-mesh as a check (9 atoms, 1,248 k-points): 42 s on 4 vCPUs (Intel Xeon).", "r²SCAN single point (9 atoms, 576 k-points): 42 s on 4 vCPUs (AMD EPYC).", "Together these used 16 vCPU-minutes."]}}